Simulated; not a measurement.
{"formula": "KAg3Se2", "space_group": "C2/m", "property": "large polarons", "method": {"name": "r²SCAN, by Fröhlich's model and Feynman's solution of it, from the band masses, the Born charges and the vibrations at Γ", "program": "dft", "known_error": "In our tests on six simple semiconductors and halides, the electrons' coupling lay within 20% of the value that follows from measurements in five (listed by Devreese, arXiv:cond-mat/0004497) and was half of it in CuCl (whose measured phonon we took from memory), and holes, edges of d or f bands and compounds of Pb, Bi or Po weren't tested."}, "notes": ["Spin–orbit coupling is left out. Where an edge is made of the levels of Se, other than s levels, it can change that carrier's mass severalfold, and the other values change with the mass.", "Masses are in electron masses, at the polar phonons' energy from each band edge, and α is the Fröhlich coupling. The model leaves out short-range forces, which can trap a carrier whatever its α.", "Here k is in the reciprocal vectors of the cell that is given.", "The remaining notes are on the crystal's structure and ground state.", "r²SCAN puts Cu's and Ag's filled d levels too high, so such a compound's gap is typically 0.6 to 1.1 eV too narrow, and can close."], "caution": "Some of these results are doubtful; see the notes after them.", "values": {"electron_frohlich_coupling": null, "electron_polaron_binding_meV": null, "electron_polaron_mass_m_e": null, "hole_frohlich_coupling": null, "hole_polaron_binding_meV": null, "hole_polaron_mass_m_e": null, "mean_longitudinal_polar_phonon_meV": null}, "structure": {"cell": {"a": 16.548, "b": 4.363, "c": 8.874, "beta": 115.11}, "sites": [["K", "4i", 0.1347, 0, 0.0493], ["Ag", "4i", 0.0574, 0, 0.4048], ["Ag", "4i", 0.3123, 0, 0.563], ["Ag", "4i", 0.4074, 0, 0.3539], ["Se", "4i", 0.2037, 0, 0.7089], ["Se", "4i", 0.4843, 0, 0.79]], "relaxed_in": "r²SCAN", "starting_structure": "a measured one from the Crystallography Open Database"}, "ground_state": {"method": "r²SCAN", "program": "dft", "energy_above_hull_meV_per_atom": 0, "magnetic_order": "none"}, "notes_on_the_results": {"notes": ["A polar vibration is so soft that the coupling depends on small errors in the forces. The lowest polar one lies at 20 cm⁻¹, and its kinetic energy is 79% Ag and 20% Se. Adding (2.5 meV)² to the square of each vibration's energy changes the coupling by more than our limit of 8%.", "ε∞ is 8.07 and ε₀ is 24.3, and 1/ε∞ − 1/ε₀, as a mean over directions, is 0.0776. The longitudinal polar modes that screen most lie between 3 and 20 meV. One mean stands for them only roughly. Of all this, only ε∞ counts as a value.", "Electrons, at Γ: the conductivity mass is 0.14, and α uses ⟨√m⟩² = 0.14. Summed over the polar modes, α is 1.10, and with a mean phonon of 11 meV the length √(ħ/2mω) is 49.8 Å. The polaron is bound by 12.1 meV, and its mass is 0.17. None of these numbers for the electrons counts as a value, since they rest on that soft vibration.", "Holes, at a point near k = (0.7, 0, −0.4): the conductivity mass is 0.72, and α uses ⟨√m⟩² = 1.1. Summed over the polar modes, α is 2.80, and with a mean phonon of 12 meV the length √(ħ/2mω) is 17.2 Å. The polaron is bound by 33.5 meV, and its mass is 2.6. With the band's anisotropy, the coupling is taken to add to the polaron's mass as α = 4.83 would in a round band. By direction and band, the masses run from about 0.28 to 7.3 or more, so one mass stands for them only roughly. None of these numbers for the holes counts as a value, since they rest on that soft vibration.", "The lowest vibration at Γ, at 20 cm⁻¹, is too near zero to tell whether the crystal would distort.", "With so narrow a calculated gap, ε∞ and a light band's mass can be far off, and the polarons' values with them.", "The remaining notes are on the crystal's structure and ground state.", "Learned potentials relaxed some other structures of this formula and put them higher, and DFT didn't calculate them, so one may still be lower."]}, "run_times": {"this_property": ["r²SCAN DFPT Γ-point phonons, permittivity and Born charges with their ground state (12 atoms, 144 k-points, further k-points of its own for the field's response): 6.1 min on 16 vCPUs (Intel Xeon).", "r²SCAN DFPT Γ-point phonons with their ground state (12 atoms, 540 k-points): 3.3 min on 16 vCPUs (AMD EPYC).", "r²SCAN single point with band energies, 2 runs (12 atoms, 80 k-points): 15 s (bands at 197 k-points) and 28 s (bands at 105 k-points) on 16 vCPUs.", "r²SCAN single point with band energies (12 atoms, 80 k-points, bands at 1 k-point): 17 s on 4 vCPUs (Intel Xeon).", "Together these used 2.7 vCPU-hours."]}}